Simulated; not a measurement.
{"formula": "Zn2SiTe4", "space_group": "I-42m", "property": "Seebeck coefficient against doping and temperature", "of": {"carriers": "electrons"}, "method": {"name": "Boltzmann equation at a constant relaxation time, on HSE06's bands with spin–orbit coupling, as our own script fitted them to its levels and r²SCAN's", "program": "The DFT code and BoltzTraP2 26.3.1", "known_error": "In our only tests with gaps over 1 eV in r²SCAN, on three oxides and TiCoSb, whose gaps reach 2.2 eV, it fell short of all 14 measured coefficients, typically by a third."}, "notes": ["BoltzTraP2 interpolated the bands from 228 k-points that symmetry leaves distinct, and misses further points near the edges by about 1 meV.", "Each mass is that of one parabolic band with as many electrons and the same conductivity or Seebeck coefficient.", "The values without an axis are for grains of all orientations side by side.", "While one sign of carrier conducts, the coefficient depends on how the relaxation time changes with energy, and not on its length. The second set of values has scattering in proportion to the density of states, which in doped crystals missed measurements by more, nearly always falling short, and sometimes had the wrong sign.", "Doping only moves the Fermi level in the static crystal's bands, which is crude at 10²¹ per cm³. Phonon drag and polarons are left out, and whether the crystal can be so doped or so heated isn't calculated.", "The remaining notes are on the crystal's structure and ground state.", "The gap in r²SCAN+rVV10 is typically 20 to 30% too narrow, by our tests.", "With spin–orbit coupling a gap in r²SCAN+rVV10 is usually too narrow, so it needn't be nearer the real one than the gap without."], "caution": "Some of these results are doubtful; see the notes after them.", "structure": {"cell": {"a": 6.09, "c": 11.241}, "sites": [["Zn", "4d", 0, 0.5, 0.25], ["Si", "2a", 0, 0, 0], ["Te", "8i", 0.2474, 0.2474, 0.3856]], "relaxed_in": "r²SCAN+rVV10", "starting_structure": "a calculated one, made by putting other elements into a structure from the Materials Project or the Crystallography Open Database and relaxing it with the learned potential PET-OMat"}, "values": {"net_doping_per_cm3": [1e+18, 1e+19, 1e+20, 1e+21], "seebeck_coefficient_microvolt_per_K": {"300 K": [-419, -228, -80, -39], "600 K": [-521, -326, -156, -77], "900 K": [-599, -403, -223, -109]}, "seebeck_coefficient_with_scattering_by_density_of_states_microvolt_per_K": {"300 K": [-366, -179, -44, 10], "600 K": [-455, -260, -86, 7], "900 K": [-510, -313, -128, -9]}, "seebeck_coefficient_by_axis_microvolt_per_K": {"a": {"300 K": [-419, -228, -80, -44], "600 K": [-523, -328, -160, -87], "900 K": [-606, -410, -232, -122]}, "c": {"300 K": [-419, -227, -79, -23], "600 K": [-517, -322, -149, -46], "900 K": [-583, -386, -203, -70]}}, "conductivity_over_relaxation_time_1e18_per_ohm_m_s": {"300 K": [0.048, 0.47, 4.3, 32], "600 K": [0.044, 0.43, 4.1, 30], "900 K": [0.039, 0.39, 3.7, 27]}, "conductivity_over_relaxation_time_by_axis_1e18_per_ohm_m_s": {"a": {"300 K": [0.048, 0.47, 4.3, 35], "600 K": [0.044, 0.44, 4.1, 33], "900 K": [0.04, 0.4, 3.8, 31]}, "c": {"300 K": [0.047, 0.47, 4.2, 25], "600 K": [0.043, 0.43, 3.9, 23], "900 K": [0.037, 0.37, 3.4, 20]}}, "undoped_seebeck_coefficient_microvolt_per_K": {"900 K": 5}, "undoped_seebeck_coefficient_with_scattering_by_density_of_states_microvolt_per_K": {"900 K": -485}, "undoped_seebeck_coefficient_by_axis_microvolt_per_K": {"a": {"900 K": -14}, "c": {"900 K": 44}}, "undoped_conductivity_over_relaxation_time_1e18_per_ohm_m_s": {"900 K": 0.00017}, "undoped_conductivity_over_relaxation_time_by_axis_1e18_per_ohm_m_s": {"a": {"900 K": 0.00017}, "c": {"900 K": 0.00016}}, "undoped_carriers_of_each_sign_per_cm3": {"900 K": 2200000000000000.0}, "fermi_level_above_the_conduction_band_bottom_eV": {"300 K": [-0.06, 0.01, 0.13, 0.4], "600 K": [-0.18, -0.06, 0.1, 0.37], "900 K": [-0.33, -0.15, 0.05, 0.34]}, "conductivity_mass_in_electron_masses": {"300 K": [0.59, 0.6, 0.66, 0.89], "600 K": [0.64, 0.65, 0.69, 0.95], "900 K": [0.72, 0.72, 0.76, 1.0]}, "seebeck_mass_in_electron_masses": {"300 K": [0.56, 0.56, 0.6, 1.3], "600 K": [0.62, 0.63, 0.7, 1.3], "900 K": [0.75, 0.76, 0.84, 1.3]}, "highest_power_factor_over_relaxation_time_1e10_W_per_m_K2_s": {"300 K": 4.8, "600 K": 18, "900 K": 33}, "doping_at_that_power_factor_per_cm3": {"300 K": 7e+20, "600 K": 1e+21, "900 K": 1e+21}, "seebeck_coefficient_at_that_power_factor_microvolt_per_K": {"300 K": -45, "600 K": -77, "900 K": -109}, "with_a_coefficient_of_at_least_100_microvolt_per_K": {"highest_power_factor_over_relaxation_time_1e10_W_per_m_K2_s": {"300 K": 3.0, "600 K": 15}, "doping_at_that_power_factor_per_cm3": {"300 K": 4e+19, "600 K": 4e+20}, "seebeck_coefficient_at_that_power_factor_microvolt_per_K": {"300 K": -129, "600 K": -101}}, "gap_of_these_bands_eV": 1.69}, "ground_state": {"method": "r²SCAN+rVV10", "program": "dft", "energy_above_hull_meV_per_atom": 13, "magnetic_order": "none"}, "notes_on_the_results": {"notes": ["The bands are r²SCAN's, corrected by a fit to HSE06's own levels at 53 k-points. Near the edges the fit misses a point that is left out of it by about 2 meV, on average.", "The bands have a gap of 1.69 eV, against a gap of 1.31 eV in r²SCAN with spin–orbit coupling.", "Within 0.3 eV of their bottom, the conduction bands have minima at the zone-boundary point k = (0, 0, 1) (one valley) and at the zone-boundary point k = (0.5, 0.5, 0) (2 valleys, 0.24 eV higher). Here k is in the reciprocal axes of the conventional cell. Valleys with a barrier of under 15 meV between them count as one.", "The undoped values hang on the gap, and the coefficient above all on the assumption that electrons and holes have the same relaxation time. At 900 K the two sets disagree even in its sign, so the bands alone don't settle it. At 900 K they hold only for a perfect crystal, since a real one's defects can outnumber so few carriers. At 900 K the coefficient can be tens of μV/K off, since the sums count no state over 18 kT from the Fermi level. At 300 and 600 K the gap is too wide for the sums to give them.", "The highest power factor is sought among the dopings of 10¹⁷ to 10²¹ per cm³ that give the coefficient the carriers' own sign, and leave the Fermi level within 0.5 eV of the gap. At 600 and 900 K it is still rising at one of those limits. At 300 and 600 K its coefficient is under 100 μV/K in size, so the carriers' own conduction of heat would leave a poor thermoelectric."]}, "run_times": {"this_property": ["r²SCAN single point, 2 runs (7 atoms): 8 s (75 k-points) and 15 s (200 k-points) on 4 vCPUs (AMD EPYC).", "r²SCAN single point with band energies, 3 runs (7 atoms, 75 k-points): from 13 s (bands at 38 k-points) to 18 s (bands at 49 k-points) on 4 vCPUs (AMD EPYC), summing to 44 s.", "r²SCAN+SOC single point with band energies, 4 runs (7 atoms, 75 k-points): from 11 s (bands at 20 k-points) to 29 s (bands at 119 k-points) on 16 vCPUs (AMD EPYC), summing to 80 s.", "r²SCAN+SOC single point with band energies, 4 runs (7 atoms, 75 k-points): from 18 s to 23 s (both of those: bands at 4 k-points) on 4 vCPUs (AMD EPYC), summing to 81 s.", "Gaussian-process model of a hybrid's correction to the bands, 3 runs: 1 to 2 s each on 4 vCPUs (Intel Xeon), summing to 5 s.", "HSE06+SOC single point with band energies, 2 runs (7 atoms, 16 k-points, light settings): 2.2 min (bands at 20 k-points) and 2.5 min (bands at 28 k-points) on 16 vCPUs (AMD EPYC).", "BoltzTraP2, band interpolation and Boltzmann transport (7 atoms, 14 bands, 228 irreducible k-points): 9 s on 4 vCPUs (Intel Xeon).", "BoltzTraP2, band interpolation and search for valleys (7 atoms, 14 bands, 228 irreducible k-points): 8 s on 4 vCPUs (Intel Xeon).", "Together these used 1.8 vCPU-hours."]}}